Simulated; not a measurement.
{"formula": "La2Cu2O5", "space_group": "Pbam", "property": "core-level shift in X-ray photoemission", "of": {"line": "O 1s", "reference": "IrO₂, in space group 136"}, "method": {"name": "r²SCAN without spin–orbit coupling, with a core electron taken out of one atom in a supercell of 72 atoms, and the valence electrons relaxed (ΔSCF). Our own script subtracts the reference crystal's result", "program": "VASP 6.6.1, with our DFT code and pydefect 0.10.1 for a charged supercell's images", "known_error": "Our only tests on magnets were ten lines of Fe, Co, Ni, NiO, Co₃Sn₂S₂, CuBi₂O₄ and VN (to which r²SCAN gives moments), of which divalent Cu's lay 1.5 eV below the measured one, and the others from 0.7 below to 0.4 above, while in ionic oxides without moments most lines were about 1 eV too high."}, "notes": ["The spins were started in the crystal's antiferromagnetic order. The reference, IrO₂, is calculated with no moments allowed, so any shift includes what the moments themselves do.", "The hole leaves the supercell charged. The screening part includes a correction of +0.27 eV for its periodic images, with the electrons' permittivity of 6.5 to 9.8 that our DFT code gives in PBEsol+U.", "Counted from the valence band's top, as the known error's measurements of such crystals are too, a shift tells as much of that top as of the atom's charge. Counted from the Fermi level, as most spectra are, the line would lie higher by up to that top's real distance from the conduction band. The top is r²SCAN's, whose error differs between kinds of state, so a small shift between two crystals with unlike tops may be the functional's.", "The sites of O are numbered as the structure lists them, and a value without a site is the mean over its atoms.", "A positive shift is a higher binding energy than the reference's. The initial-state part is from the level's depth in the ground state, and the screening part is positive where the hole is screened less well than in the reference. Satellites, vibrations and surfaces are left out.", "The level's depth is from the crystal's own cell, and the screening part from two runs of the supercell with the same settings, with the hole and without. There the hole's atom is a species of its own, and the others may have softer PAW files.", "The reference was calculated at its measured structure.", "The remaining notes are on the crystal's structure and ground state.", "r²SCAN can choose the wrong magnetic order, or give one to a crystal that really has none."], "caution": "The crystal's structure or ground state is in some doubt; see the notes after the results.", "values": {"binding_energy_from_the_valence_band_top_eV": 528.72, "binding_energy_shift_eV": -1.28, "initial_state_part_eV": -2.07, "screening_part_eV": 0.78, "binding_energy_from_the_valence_band_top_by_site_eV": {"O1": 528.92, "O2": 528.81, "O3": 528.53}, "binding_energy_shift_by_site_eV": {"O1": -1.08, "O2": -1.19, "O3": -1.47}, "initial_state_part_by_site_eV": {"O1": -1.93, "O2": -1.96, "O3": -2.24}, "screening_part_by_site_eV": {"O1": 0.86, "O2": 0.77, "O3": 0.76}, "counted_from": "the valence band's top", "reference_counted_from": "the Fermi level"}, "structure": {"cell": {"a": 5.473, "b": 10.503, "c": 3.883}, "sites": [["La", "4g", 0.193, 0.1382, 0], ["Cu", "4h", 0.2056, 0.3945, 0.5], ["O", "2b", 0, 0, 0.5], ["O", "4g", 0.2139, 0.3964, 0], ["O", "4h", 0.0766, 0.7113, 0.5]], "relaxed_in": "r²SCAN", "starting_structure": "a measured one from the Crystallography Open Database"}, "ground_state": {"method": "r²SCAN", "program": "our DFT code", "energy_above_hull_meV_per_atom": 13, "magnetic_order": "antiferromagnetic"}, "notes_on_the_results": {"notes": ["The remaining notes are on the crystal's structure and ground state.", "Without a U, the gap in r²SCAN of a compound with moments on an open d shell can be several times too narrow."]}, "run_times": {"this_property": ["Our DFT code, PBEsol+U DFPT permittivity and Born charges with their ground state (36 atoms, 80 k-points, 320-point k-mesh for the field's response in a reduced basis, spin-polarised): 21 min on 32 vCPUs (Intel Xeon).", "pydefect, image-charge correction: 1 s on 4 vCPUs (Intel Xeon).", "Its runs, timed or not, include those on its reference."]}}